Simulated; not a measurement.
{"formula": "La4Ir7Ge6", "space_group": "Im-3m", "property": "plasma frequency and Fermi velocity", "method": {"name": "r²SCAN", "program": "The DFT code and BoltzTraP2 26.3.1", "known_error": "In our tests on 28 metals, its plasma frequencies missed the measured ones by 13% in the median and were mostly too high, most of all in the magnets Fe and FeSn, at 1.7 and 2.6 times the measured."}, "notes": ["BoltzTraP2 interpolated the bands from 35 irreducible k-points. The sums over the Fermi surface are at 300 K, without spin–orbit coupling. The plasma frequency is Drude's, unscreened. All electrons are taken to have one mean free path λ, which isn't calculated. Correlations that make electrons heavier are left out."], "structure": {"cell": {"a": 8.613}, "sites": [["La", "8c", 0.25, 0.25, 0.25], ["Ir", "2a", 0, 0, 0], ["Ir", "12d", 0.25, 0, 0.5], ["Ge", "12e", 0.3302, 0, 0]], "relaxed_in": "r²SCAN", "starting_structure": "a calculated one from the Alexandria database"}, "values": {"plasma_frequency_eV": 2.48, "rms_fermi_velocity_1e5_m_per_s": 3.03, "resistivity_times_mean_free_path_1e-16_ohm_m2": 28.2}, "ground_state": {"method": "r²SCAN", "program": "dft", "energy_above_hull_meV_per_atom": 77, "magnetic_order": "none"}, "notes_on_the_results": {"notes": ["On their own k-mesh, these sums have 0.48 states per eV and atom at the Fermi level."]}, "run_times": {"this_property": ["r²SCAN single point with band energies (17 atoms, 6×6×6 k-mesh, bands at 20 k-points): 18 s on 4 vCPUs (AMD EPYC).", "r²SCAN single point with band energies, 2 runs (17 atoms, 6×6×6 k-mesh): 10 s (bands at 35 k-points) and 40 s (bands at 320 k-points) on 16 vCPUs.", "BoltzTraP2, band interpolation and Boltzmann transport, 2 runs (17 atoms): 3 s (7 bands, 20 irreducible k-points) and 3 s (8 bands, 35 irreducible k-points) on 4 vCPUs (AMD EPYC).", "Together these used 15 vCPU-minutes."]}}